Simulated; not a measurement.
{"title": "SiHCl₃(g) → SiCl₃* + H*, at the two atoms of one dimer (bare Si and bare Si) on Si(001)-2×1", "sort": "dissociative adsorption", "process": "epitaxy on Si from the vapour, or its doping, pretreatment or contamination", "equation": "SiHCl₃(g) → SiCl₃* + H*", "surface": "Si(001)-2×1: rows of dimers, eight to a cell. It is clean. The site is the two atoms of one dimer (Si and Si), which are bare. In the equation, * marks a group on the surface.", "molecules": ["trichlorosilane"], "series": [{"series": "dissociative adsorption, as the reaction changes (crystal: Si; face: (001)-2×1; cover of the other sites: none; at the two atoms of one dimer (bare Si and bare Si))", "what_changes": "the reaction", "here": "SiHCl₃(g) → SiCl₃* + H*"}, {"series": "dissociative adsorption, as the crystal changes (reaction: SiHCl₃(g) → SiCl₃* + H*; face: (001)-2×1; cover of the other sites: none; site: the two atoms of one dimer)", "what_changes": "the crystal", "here": "Si, at the two atoms of one dimer (bare Si and bare Si)"}, {"series": "dissociative adsorption, as the face changes (reaction: SiHCl₃(g) → SiCl₃* + H*; crystal: Si; cover of the other sites: none)", "what_changes": "the face", "here": "(001)-2×1, at the two atoms of one dimer (bare Si and bare Si)"}, {"series": "dissociative adsorption, as the cover of the other sites changes (reaction: SiHCl₃(g) → SiCl₃* + H*; crystal: Si; face: (001)-2×1; at the two atoms of one dimer (bare Si and bare Si))", "what_changes": "the cover of the other sites", "here": "none"}, {"series": "dissociative adsorption, as the site changes (reaction: SiHCl₃(g) → SiCl₃* + H*; crystal: Si; face: (001)-2×1; cover of the other sites: none)", "what_changes": "the site", "here": "at the two atoms of one dimer (bare Si and bare Si)"}, {"series": "dissociative adsorption, as the site's atoms change (reaction: SiHCl₃(g) → SiCl₃* + H*; crystal: Si; face: (001)-2×1; cover of the other sites: none; site: the two atoms of one dimer)", "what_changes": "the site's atoms", "here": "at the two atoms of one dimer (bare Si and bare Si)"}], "method": {"slab": "The slab has 7 atomic layers, and was built at the bulk's r²SCAN+rVV10 lattice constants. Its lowest two layers are held, as is the underside's ending of H. The top's reconstruction and cover were chosen, and weren't tested against others. For this record DFT relaxed all but the 64 held atoms of the slab's 144 (Si₁₁₂H₃₂), in a periodic cell of 15.37 by 15.37 Å at 90° (2.36 nm²) that is 27.5 Å high.", "dft": "Plane-wave PAW DFT in our DFT code, with a cutoff of 510 eV (around which the plane waves fade out), the single k-point (0.25, 0.25), Gaussian smearing of 0.02 eV and a dipole correction. Each gas is one molecule in a box, at the same cutoff. Structures were converged on r²SCAN+rVV10's own forces, to 0.03 eV/Å unless a doubt says otherwise, by our optimiser, in which a learned potential only chooses the next point. Each energy is then a single point with a search for lower electronic states, magnetic ones included. The values in HSE06-D3(BJ), rev-vdW-DF2 and RPBE are such single points on r²SCAN+rVV10's structures, and not those methods' own minima or saddles. RPBE has no dispersion term, so can put a state that dispersion binds, as it does a large adsorbed molecule, far too high.", "search": "Paths were searched with the potential PET-MAD (PET-MAD-S 1.6, learned from r²SCAN without spin), with D3(BJ) added. From 2 choices of reacting atoms it relaxed 200 poses with the bonds half made, tried to climb from 15 of them to saddles, and drove the bonds from 20 other starts, and found 14 paths, repeats included. Some of those tries were on this slab with its other bare atoms of group IV capped by H, since the potential can let them catch the fragments. A saddle from there was only a first guess on the bare slab. One of the lowest paths was then tried in DFT. Each saddle has a negative curvature in DFT, and was followed down on both sides. A lower path, or another reaction altogether, may exist. Any barrier between the gas and the path's start wasn't searched for in DFT.", "zero_point_terms": "They are harmonic, from the vibrations of 11 atoms at and around the reacting bonds, with all the others held. Each is for r²SCAN+rVV10's own states, and needn't suit a method whose value is between others.", "warnings": "The optimiser's points go through the program's interface for dynamics, which can warn of a trajectory's energy whenever the search jumps to an unrelated structure. A real change of electronic state at a given structure shows against its single point, and is then listed as a doubt."}, "known_errors": ["This sort of step missed our check against measurements. Against 3 measured activation energies of hydrides' and HCl's sticking on Si(001) and Ge(001), with zero-point terms added and the lowest of our mechanisms for each, r²SCAN+rVV10 was off by 0.33 eV on average (98% of their mean size), and too low in each. On the same structures the error was 0.26 eV (77%) in HSE06-D3(BJ), 0.21 eV (62%) in rev-vdW-DF2, 0.19 eV (57%) in RPBE. An apparent activation energy of sticking is only a rough measure of the saddle's energy from the gas.", "In 94 random steps of this kind, a second search with two to four times the tries found a path more than 0.1 eV lower, or one with no barrier, in 6, where barriers averaged 1.0 eV. Six slower ones hadn't ended, and neither search can find a mechanism that wasn't among its routes.", "On our structures, mostly of non-metals, VASP's single points repeated 133 of r²SCAN+rVV10's barriers to 0.008 eV on average (1% of their mean size), and 159 reaction energies to 0.012 eV (1%). A finer k-mesh moved such values by under 0.01 eV on average (under 1%), and by 0.17 eV at most.", "Energies are electronic ones, extrapolated to no smearing, with no zero-point, thermal or entropy terms and no spin–orbit coupling. They hold for this slab and coverage, and the slab's size wasn't varied for this case."], "reacting_bonds": {"site_and_mechanism": "SiCl₃ goes to a surface Si atom and H to the other", "bonds_to_form": ["Si145–Si11", "H149–Si12"], "bonds_to_break": ["Si145–H149"]}, "outcome": "One saddle was found on the path.", "values": [{"quantity": "barrier", "definition": "The energy of the saddle less that of the adsorbed complex. The path itself starts 0.07 eV above the latter, and no barrier between those two was calculated.", "eV": {"r²SCAN+rVV10": 0.33, "HSE06-D3(BJ)": 0.3, "rev-vdW-DF2": 0.35, "RPBE": 0.44}, "agreement": "The slab's 3 methods with dispersion span 0.05 eV, or 15% of r²SCAN+rVV10's value.", "zero_point_term_to_add_eV": {"r²SCAN+rVV10": -0.03}}, {"quantity": "saddle's energy from the gas", "definition": "The energy of the saddle less that of the reactants apart. It's negative where the saddle lies below the gas's level.", "eV": {"r²SCAN+rVV10": -0.08, "HSE06-D3(BJ)": -0.24, "rev-vdW-DF2": -0.04, "RPBE": 0.6}, "agreement": "The slab's 3 methods with dispersion agree on the sign, and span 0.20 eV. RPBE, without dispersion, has the opposite sign to r²SCAN+rVV10.", "zero_point_term_to_add_eV": {"r²SCAN+rVV10": -0.02}}, {"quantity": "reverse barrier", "definition": "The energy of the saddle less that of the path's end.", "eV": {"r²SCAN+rVV10": 2.41, "HSE06-D3(BJ)": 2.41, "rev-vdW-DF2": 2.25, "RPBE": 2.13}, "agreement": "The slab's 3 methods with dispersion span 0.16 eV, or 7% of r²SCAN+rVV10's value.", "zero_point_term_to_add_eV": {"r²SCAN+rVV10": -0.04}}, {"quantity": "largest rise", "definition": "Each method's own largest rise from one state to a later one, between the reactants and the products, among the states that it calculated. In r²SCAN+rVV10 it's from the adsorbed complex to the saddle.", "eV": {"r²SCAN+rVV10": 0.33, "HSE06-D3(BJ)": 0.3, "rev-vdW-DF2": 0.35, "RPBE": 0.6}, "agreement": "The slab's 3 methods with dispersion span 0.05 eV, or 15% of r²SCAN+rVV10's value.", "zero_point_term_to_add_eV": {"r²SCAN+rVV10": -0.03}}, {"quantity": "adsorption energy", "definition": "The energy of the adsorbed complex less that of the reactants apart. It's negative where the gas binds, before it reacts. Only places near the reacting sites were searched.", "eV": {"r²SCAN+rVV10": -0.41, "HSE06-D3(BJ)": -0.54, "rev-vdW-DF2": -0.4, "RPBE": 0.15}, "agreement": "The slab's 3 methods with dispersion agree on the sign, and span 0.14 eV, or 34% of r²SCAN+rVV10's value. RPBE, without dispersion, has the opposite sign to r²SCAN+rVV10.", "zero_point_term_to_add_eV": {"r²SCAN+rVV10": 0.01}}, {"quantity": "reaction energy", "definition": "The energy of the path's end less that of the reactants apart. It's negative where the step releases energy. The product is the minimum in which this path ends, and may not be the lowest.", "eV": {"r²SCAN+rVV10": -2.48, "HSE06-D3(BJ)": -2.65, "rev-vdW-DF2": -2.3, "RPBE": -1.53}, "agreement": "The slab's 3 methods with dispersion agree on the sign, and span 0.35 eV, or 14% of r²SCAN+rVV10's value. RPBE, without dispersion, has the same sign as r²SCAN+rVV10.", "zero_point_term_to_add_eV": {"r²SCAN+rVV10": 0.02}}], "rate_constants": {"about": "log₁₀ of rates in s⁻¹ over one saddle at one site, by harmonic transition-state theory. Each takes its method's energies, and r²SCAN+rVV10's quantum vibrations of the atoms that the zero-point terms cover, with those under 50 cm⁻¹ raised to that. The spread is that of the methods with dispersion. It isn't the whole error, since tunnelling, other paths, anharmonic motion and the other atoms' entropy are left out. None is given where a barrier is too low for the theory, or from a molecule that the method binds by under 3kT. They haven't been checked against measurements, and aren't rates of growth or etching.", "tables": [{"of": "From the gas over the saddle. It's for a free site and an ideal gas at 1 Torr, and holds while adsorbed molecules mostly desorb again. None is given where they would mostly fill the site.", "rates": [{"celsius": 400, "log10_per_second": {"r²SCAN+rVV10": 1.3, "HSE06-D3(BJ)": 2.6, "rev-vdW-DF2": 1.1, "RPBE": -3.7}, "spread_in_decades": 1.5}, {"celsius": 600, "log10_per_second": {"r²SCAN+rVV10": 1.4, "HSE06-D3(BJ)": 2.3, "rev-vdW-DF2": 1.2, "RPBE": -2.5}, "spread_in_decades": 1.1}, {"celsius": 800, "log10_per_second": {"r²SCAN+rVV10": 1.5, "HSE06-D3(BJ)": 2.2, "rev-vdW-DF2": 1.3, "RPBE": -1.7}, "spread_in_decades": 0.9}, {"celsius": 1000, "log10_per_second": {"r²SCAN+rVV10": 1.5, "HSE06-D3(BJ)": 2.2, "rev-vdW-DF2": 1.4, "RPBE": -1.1}, "spread_in_decades": 0.8}]}, {"of": "From the adsorbed complex over the saddle. The molecule can desorb instead, so this doesn't rank gases by how readily they react.", "rates": [{"celsius": 400, "log10_per_second": {"r²SCAN+rVV10": 9.7, "HSE06-D3(BJ)": 9.9, "rev-vdW-DF2": 9.6, "RPBE": null}, "spread_in_decades": 0.3}, {"celsius": 600, "log10_per_second": {"r²SCAN+rVV10": 10.3, "HSE06-D3(BJ)": 10.4, "rev-vdW-DF2": 10.1, "RPBE": null}, "spread_in_decades": 0.3}, {"celsius": 800, "log10_per_second": {"r²SCAN+rVV10": 10.6, "HSE06-D3(BJ)": 10.7, "rev-vdW-DF2": 10.5, "RPBE": null}, "spread_in_decades": 0.2}, {"celsius": 1000, "log10_per_second": {"r²SCAN+rVV10": 10.8, "HSE06-D3(BJ)": 10.9, "rev-vdW-DF2": 10.7, "RPBE": null}, "spread_in_decades": 0.2}]}, {"of": "Backwards from the path's end over the saddle.", "rates": [{"celsius": 400, "log10_per_second": {"r²SCAN+rVV10": -4.7, "HSE06-D3(BJ)": -4.8, "rev-vdW-DF2": -3.6, "RPBE": -2.7}, "spread_in_decades": 1.2}, {"celsius": 600, "log10_per_second": {"r²SCAN+rVV10": -0.6, "HSE06-D3(BJ)": -0.7, "rev-vdW-DF2": 0.3, "RPBE": 1.0}, "spread_in_decades": 1.0}, {"celsius": 800, "log10_per_second": {"r²SCAN+rVV10": 1.9, "HSE06-D3(BJ)": 1.9, "rev-vdW-DF2": 2.7, "RPBE": 3.2}, "spread_in_decades": 0.8}, {"celsius": 1000, "log10_per_second": {"r²SCAN+rVV10": 3.7, "HSE06-D3(BJ)": 3.7, "rev-vdW-DF2": 4.3, "RPBE": 4.8}, "spread_in_decades": 0.6}]}]}, "notes": ["HSE06-D3(BJ)'s values are less sure, since the program warned of the surface before the step, the saddle, the path's end and the adsorbed complex (dispersion reference change)."], "states": {"about": "All of these are r²SCAN+rVV10's, unless a key names another method. An atom's number is its place in the cell, and a bonded neighbour is any atom within about 1.3 times the sum of the covalent radii, which at a saddle can be a mere contact. Energies count from the surface before the step, with any arriving gas far away. An imaginary wavenumber is from DFT's curvature along a direction that the optimiser's model gave, so its size is a lower limit. Stiff vibrations are the harmonic ones above 1300 cm⁻¹, of the atoms around the reacting bonds alone. Bader's charges are left out where their basins were doubtful, and on a slab with covalent bonds between like atoms, where their signs can mislead. Löwdin's are on another scale, and are too positive by the electrons that their orbitals miss, as their mean shows. A slab's gap and edges are those of the whole thin slab at its k-points, surface states and underside included, so they aren't the material's own. Those points omit Γ, so they can overstate even the slab's gap, and serve only to compare states. Where a molecule has no bound empty level, its LUMO is a state of its box. The dipole is the whole cell's, and is positive where its positive end is on top.", "in_order": [{"state": "the surface before the step", "is": "a minimum", "bonded_neighbours_Å": {"Si11": "Si12 2.34, Si23 2.39, Si27 2.39", "Si12": "Si24 2.33, Si28 2.33, Si11 2.34"}, "loewdin_charges_e": {"Si11": -0.12, "Si12": 0.24, "mean of all atoms": 0.04}, "gap_eV": {"r²SCAN+rVV10": 0.58, "HSE06-D3(BJ)": 0.96}, "band_edges_from_the_vacuum_eV": {"r²SCAN+rVV10": {"highest_filled": -5.34, "lowest_empty": -4.76}, "HSE06-D3(BJ)": {"highest_filled": -5.51, "lowest_empty": -4.55}}, "dipole_e_Å": -0.33}, {"state": "the arriving gas", "is": "a molecule of SiHCl₃", "lengths_Å": {"Si145–H149": 1.47}, "stiff_vibrations_per_cm": [2303], "bonded_neighbours_Å": {"Si145": "H149 1.47, Cl148 2.03, Cl146 2.03, Cl147 2.03", "H149": "Si145 1.47"}, "loewdin_charges_e": {"Si145": 1.09, "H149": -0.08, "mean of all atoms": 0.07}, "homo_lumo_gap_eV": {"r²SCAN+rVV10": 7.45, "HSE06-D3(BJ)": 8.21}}, {"state": "the adsorbed complex", "is": "a minimum off the path, the lowest that was found with the gas whole, which may lie at another site", "energy_eV": -0.41, "lengths_Å": {"Si145–H149": 1.46, "Cl147–Si7": 2.66, "Si145–Si7": 3.8}, "stiff_vibrations_per_cm": [2315], "bonded_neighbours_Å": {"Si7": "Si23 2.34, Si19 2.34, Si8 2.38, Cl147 2.66", "Si145": "H149 1.46, Cl146 2.02, Cl148 2.02, Cl147 2.09", "Cl147": "Si145 2.09, Si7 2.66", "H149": "Si145 1.46"}, "loewdin_charges_e": {"Si7": 0.25, "Si145": 1.06, "Cl147": -0.12, "H149": -0.07, "mean of all atoms": 0.04}, "gap_eV": {"r²SCAN+rVV10": 0.62, "HSE06-D3(BJ)": 1.0}, "dipole_e_Å": -0.04, "other_bonds_since_the_reactants": "Si7–Cl147 formed"}, {"state": "the path's start", "is": "a minimum", "energy_eV": -0.34, "lengths_Å": {"Si145–Si11": 4.04, "H149–Si12": 1.96, "Si145–H149": 1.51}}, {"state": "the saddle", "is": "a saddle", "energy_eV": -0.08, "lengths_Å": {"Si145–Si11": 3.01, "H149–Si12": 1.71, "Si145–H149": 1.59}, "angles_deg": {"H149–Si145–Si11": 75, "Si145–H149–Si12": 126}, "imaginary_wavenumber_per_cm": 119, "stiff_vibrations_per_cm": [1593], "bonded_neighbours_Å": {"Si11": "Si27 2.38, Si23 2.38, Si12 2.38", "Si12": "H149 1.71, Si28 2.35, Si24 2.35, Si11 2.38", "Si145": "H149 1.59, Cl146 2.03, Cl147 2.03, Cl148 2.06", "H149": "Si145 1.59, Si12 1.71"}, "loewdin_charges_e": {"Si11": -0.18, "Si12": 0.24, "Si145": 1.06, "H149": -0.08, "mean of all atoms": 0.04}, "gap_eV": {"r²SCAN+rVV10": 0.62, "HSE06-D3(BJ)": 1.0}, "dipole_e_Å": -0.29}, {"state": "the path's end", "is": "a minimum", "energy_eV": -2.48, "lengths_Å": {"Si145–Si11": 2.34, "H149–Si12": 1.49, "Si145–H149": 4.1}, "stiff_vibrations_per_cm": [2169], "bonded_neighbours_Å": {"Si11": "Si145 2.34, Si27 2.36, Si23 2.36, Si12 2.41", "Si12": "H149 1.49, Si24 2.36, Si28 2.36, Si11 2.41", "Si145": "Cl148 2.04, Cl147 2.06, Cl146 2.06, Si11 2.34", "H149": "Si12 1.49"}, "loewdin_charges_e": {"Si11": -0.01, "Si12": 0.17, "Si145": 0.92, "H149": -0.03, "mean of all atoms": 0.04}, "gap_eV": {"r²SCAN+rVV10": 0.65, "HSE06-D3(BJ)": 1.03}, "dipole_e_Å": -0.39}]}, "structures": {"about": "Positions in Å of the reacting groups and the atoms that hold them, with the vacuum along +z. The slab is periodic in its plane, so two bonded atoms may be printed a cell apart. The minima and saddles are r²SCAN+rVV10's.", "the path's start": "Si11 8.28 7.69 15.30; Si12 10.56 7.69 14.62; Si23 7.79 5.88 13.81; Si24 11.41 5.67 13.79; Si27 7.80 9.49 13.81; Si28 11.41 9.71 13.79; Si145 11.39 7.69 17.88; Cl146 10.44 6.02 18.48; Cl147 10.42 9.35 18.47; Cl148 13.32 7.71 18.49; H149 11.45 7.69 16.37", "the saddle": "Si11 8.31 7.69 15.20; Si12 10.63 7.69 14.65; Si23 7.78 5.84 13.80; Si24 11.42 5.65 13.79; Si27 7.78 9.53 13.80; Si28 11.42 9.73 13.79; Si145 10.19 7.69 17.55; Cl146 9.27 5.94 18.02; Cl147 9.26 9.43 18.02; Cl148 11.86 7.69 18.76; H149 11.14 7.69 16.28", "the path's end": "Si11 8.47 7.69 14.95; Si12 10.88 7.69 14.98; Si23 7.80 5.79 13.73; Si24 11.41 5.71 13.80; Si27 7.80 9.59 13.72; Si28 11.41 9.66 13.79; Si145 7.29 7.70 16.96; Cl146 6.02 6.08 17.03; Cl147 6.10 9.38 17.07; Cl148 8.48 7.65 18.61; H149 11.35 7.69 16.40"}, "run_times": ["relaxations with the learned potential PET-MAD and D3(BJ) (144 atoms): 34 s on 8 vCPUs (AMD EPYC).", "r²SCAN+rVV10 relaxation in our DFT code, with the learned potential PET-MAD choosing the steps, 5 runs (144 to 149 atoms): 44 to 242 s each on 16 vCPUs (AMD EPYC, Intel Xeon).", "r²SCAN+rVV10 single point in our DFT code, with a search for lower electronic states, 8 runs (144 to 149 atoms): 110 to 442 s each on 16 vCPUs (AMD EPYC, Intel Xeon).", "search for the step's paths with the learned potential PET-MAD and D3(BJ), 2 runs (149 to 163 atoms): 2,361 to 4,497 s each on 16 vCPUs (AMD EPYC, Intel Xeon).", "r²SCAN+rVV10 relaxation of a molecule in our DFT code, with the learned potential PET-MAD choosing the steps (5 atoms): 15 s on 8 vCPUs (AMD EPYC).", "r²SCAN+rVV10 single point of a molecule in our DFT code, with a search for lower electronic states (5 atoms): 18 s on 8 vCPUs (AMD EPYC).", "r²SCAN+rVV10 search for saddles and their ends in our DFT code, with the learned potential PET-MAD choosing the steps (149 atoms): 489 s on 16 vCPUs (AMD EPYC).", "rev-vdW-DF2 single point of a molecule in our DFT code, with a search for lower electronic states (5 atoms): 12 s on 8 vCPUs (AMD EPYC).", "RPBE single point of a molecule in our DFT code, with a search for lower electronic states (5 atoms): 7 s on 8 vCPUs (AMD EPYC).", "HSE06-D3(BJ) single point of a molecule in our DFT code, with a search for lower electronic states (5 atoms): 16 s on 8 vCPUs (AMD EPYC).", "rev-vdW-DF2 single point in our DFT code, with a search for lower electronic states (144 atoms): 59 s on 16 vCPUs (AMD EPYC).", "RPBE single point in our DFT code, with a search for lower electronic states (144 atoms): 51 s on 16 vCPUs (AMD EPYC).", "HSE06-D3(BJ) single point in our DFT code, with a search for lower electronic states (144 atoms): 22 s on one H200.", "rev-vdW-DF2 single points on 3 structures in our DFT code, with a search for lower electronic states (149 atoms): 254 s on 16 vCPUs (AMD EPYC).", "RPBE single points on 3 structures in our DFT code, with a search for lower electronic states (149 atoms): 164 s on 16 vCPUs (AMD EPYC).", "HSE06-D3(BJ) single points on 3 structures in our DFT code, with a search for lower electronic states (149 atoms): 69 s on one H200.", "r²SCAN+rVV10 force constants by finite differences in our DFT code, 4 runs (144 to 149 atoms): 368 to 1,370 s each on 16 vCPUs (AMD EPYC, Intel Xeon).", "r²SCAN+rVV10 force constants by finite differences in our DFT code (5 atoms): 65 s on 8 vCPUs (AMD EPYC)."]}